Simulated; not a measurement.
{"formula": "Fe3O4", "space_group": "Imma", "property": "a calculation that gave no result", "of": {"calculation": "a core-hole calculation", "settings": {"element": "O", "functional": "hse06"}}, "method": {"name": "a core-hole calculation in HSE06, for the crystal as relaxed in r²SCAN+U (U = 2.5 eV on Fe)", "program": "dft"}, "notes": ["The remaining notes are on the crystal's structure and ground state.", "In our tests on oxides, the gap in r²SCAN with a U missed measured ones by 0.5 eV on average, and was about as often too wide as too narrow.", "r²SCAN+U can choose the wrong magnetic order, or give one to a crystal that really has none."], "structure": {"cell": {"a": 5.914, "b": 5.979, "c": 8.506}, "sites": [["Fe", "4a", 0, 0, 0], ["Fe", "4c", 0.25, 0.25, 0.25], ["Fe", "4e", 0, 0.25, 0.6309], ["O", "8h", 0, 0.0041, 0.2382], ["O", "8i", 0.2358, 0.25, 0.9982]], "relaxed_in": "r²SCAN+U (U = 2.5 eV on Fe)", "starting_structure": "a calculated one from the Materials Project"}, "ground_state": {"method": "r²SCAN+U", "program": "dft", "energy_above_hull_meV_per_atom": 0, "magnetic_order": "ferrimagnetic"}, "notes_on_the_results": {"notes": ["It was stopped before it finished."]}, "run_times": {"this_calculation": ["HSE06 single point (14 atoms, 48 k-points, spin-polarised): 12 min on 16 vCPUs (Intel Xeon).", "PBEsol+U DFPT permittivity and Born charges with their ground state (14 atoms, 200 k-points, 480-point k-mesh for the field's response in a reduced basis, spin-polarised): 3.6 min on 32 vCPUs (AMD EPYC).", "pydefect, image-charge correction: 1 s on 4 vCPUs (AMD EPYC).", "HSE06 ΔSCF core-level binding energy from a ground state and a core-hole run, unfinished (56 atoms, 16 k-points, spin-polarised): 6.0 h on 32 vCPUs (AMD EPYC).", "Together these used 197 vCPU-hours."]}}